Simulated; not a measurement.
{"formula": "Co4Zn3", "space_group": "I4/mmm", "property": "magnetic moments under pressure", "method": {"name": "r²SCAN, from cells of slightly less and more volume with the shape and atoms relaxed, at 0 K", "program": "dft", "known_error": "In our tests of r²SCAN on three strongly magnetic metals, the net moment's fall with pressure was within 12% of the measured one in two of them, but three times too small in YFe₂, and in 29 crystals whose d ln m/d ln V was 1 or more, another meta-GGA found no magnetic order in half, and typically differed by a factor of two in the rest."}, "notes": ["The remaining notes are on the crystal's structure and ground state.", "r²SCAN puts the magnetic metals Cr, Fe and Co too low in energy beside many of their compounds, so one that has been made can seem unstable, most of all where that element is among its competing phases.", "r²SCAN can give a metal moments that are too large, or that the real one lacks, and can choose the wrong order."], "values": {"log_moment_slope_with_log_volume": 0.56, "hydrostatic_bulk_modulus_GPa": 150}, "structure": {"cell": {"a": 2.627, "c": 24.105}, "sites": [["Co", "4e", 0, 0, 0.1358], ["Co", "4e", 0, 0, 0.4268], ["Zn", "2a", 0, 0, 0], ["Zn", "4e", 0, 0, 0.2912]], "relaxed_in": "r²SCAN", "starting_structure": "a calculated one from the Alexandria database"}, "ground_state": {"method": "r²SCAN", "program": "dft", "energy_above_hull_meV_per_atom": 58, "magnetic_order": "ferromagnetic"}, "notes_on_the_results": {"notes": ["With 2% less and more volume (steps of 0.02 in ln V), and the shape and atoms relaxed, in the same magnetic order, the pressure changes by +3.15 and −2.85 GPa, which is a bulk modulus of 150 GPa. Each 1% of volume changes a by 0.32% and c by 0.37%.", "The integral of the spin density's size, which is 1.12 μB per atom, changes by −1.12% when squeezed and by +1.10% when stretched, so d ln m/d ln V is 0.56. The net moment changes by −0.069 and +0.069 μB per formula unit."]}, "run_times": {"this_property": ["r²SCAN relaxation in a fixed cell, 7 runs (7 atoms, 1,024 k-points, spin-polarised): from 15 s (1 step) to 26 s (4 steps) on 16 vCPUs (AMD EPYC), summing to 2.3 min."]}}